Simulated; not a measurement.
{"title": "NH₃ breaking the Ge–Ge back bond of (*Ge)₂(*GeH)GeH, on Ge(100)-(2×1), with one H on each dimer atom", "sort": "cleavage of a back bond", "process": "chemical etching, by neutral molecules or atoms in a vacuum, with no ions, light or solvent", "equation": "(*Ge)₂(*GeH)GeH + NH₃(g) → (*Ge)(*GeH)GeH(NH₂) + *GeH", "notation": "A star marks an atom that is bound to the rest of the solid, a dot a dangling bond, and (g) one molecule or atom in the gas.", "surface": "Ge(100)-(2×1), with one H on each dimer atom.", "molecules": ["NH₃, ammonia"], "series": [{"series": "A molecule breaks one of a surface atom's bonds (the proton's relay: none; the surface: Ge(100)-(2×1), with one H on each dimer atom; the site: 1; the bond: to *Ge (a back bond); the atom's end groups: H; the atom's bonds to the solid: 3)", "what_changes": "the etchant", "here": "NH₃"}, {"series": "A molecule breaks one of a surface atom's bonds (the etchant: NH₃; the proton's relay: none; the surface: Ge(100)-(2×1), with one H on each dimer atom; the site: 1; the atom's end groups: H; the atom's bonds to the solid: 3; the kind of bond: one to the solid)", "what_changes": "the bond", "here": "to *Ge (a back bond)"}, {"series": "A molecule breaks one of a surface atom's bonds (the etchant: NH₃; the proton's relay: none; the atom's end groups: H; the atom's bonds to the solid: 3; the kind of bond: one to the solid)", "what_changes": "the surface and its site, and where an atom has unlike bonds the one that breaks", "here": "Ge(100)-(2×1), with one H on each dimer atom; site 1; (*Ge)₂(*GeH)GeH; bond to *Ge (a back bond)"}], "method": {"slab": "The slab was cut from the bulk crystal, with 7 atomic layers and an H-capped back. The lowest 2 layers and their H are held. For this record DFT relaxed all but the 32 held atoms of the slab's 80 (Ge₅₆H₂₄), in a periodic cell of 11.31 by 11.31 Å at 90° (1.28 nm²) that is 25 Å high. The cell's sides and the held atoms' places were set beforehand, with our DFT code, another plane-wave PAW code.", "dft": "Plane-wave PAW DFT in VASP 6.6.1, with a cutoff of 500 eV, a 2×2 mesh of k-points shifted from Γ by 0.5 and 0.5 of a step, Gaussian smearing of 0.01 eV and a dipole correction. Each gas is one molecule in a box, at the same cutoff. The PAW datasets are VASP's Ge_GW, Ge_d, H_GW and N_GW_new, whose projectors are applied in real space on slabs. Of an element's two, the one with the d shell as valence is for its atoms in the bonds that the search named, those that leave, those bound to N, O or F before the step, and a gas's. Structures were converged on r²SCAN+rVV10's own forces, to 0.03 eV/Å unless a doubt says otherwise, by our optimiser, in which a learned potential only chooses the next point. Each energy is then a single point from a fresh start, with its total moment held at a whole number. Where a closed shell on a slab had orbitals that polarise easily, or a narrow gap, a start with opposed moments was tried too, and a triplet if that won, if the gap was narrow or, in r²SCAN+rVV10, if one atom had filled and empty levels close together. A molecule with a small gap was tried at other total moments. Other methods began from r²SCAN+rVV10's moments, and on a slab kept an open shell's total. The lowest state is given, and that search can miss a lower one. The values in HSE06-D3(BJ), rev-vdW-DF2 and RPBE are such single points on r²SCAN+rVV10's structures, and not those methods' own minima or saddles. RPBE has no dispersion term, so can put a state that dispersion binds, as it does a large adsorbed molecule, far too high. Short launches in RPBE start each run, seed its spins, and print the charges of r²SCAN+rVV10's orbitals, which they then hold still. Their energies and forces, of which VASP can warn, aren't used. HSE06's exact exchange is on VASP's coarser grid (PRECFOCK = Fast), which by an estimate puts about 1% of such cases off by 0.02 to 0.05 eV, or over 10% of a small value.", "search": "Paths were searched with the potential PET-MAD (PET-MAD-S 1.6, learned from r²SCAN without spin), with D3(BJ) added. From 2 choices of reacting atoms it relaxed 100 poses with the bonds half made, tried to climb from 6 of them to saddles, and drove the bonds from 10 other starts, and found 16 paths, repeats included. 2 of the lowest paths were then tried in DFT. The record gives one that runs downhill from the gas if there is one, and otherwise the lowest, preferring those without side reactions. Each saddle has a negative curvature in DFT, and was followed down on both sides. A lower path, or another reaction altogether, may exist. Any barrier between the gas and the path's start wasn't searched for in DFT. Beside those counts, a second search from 25 new starts, with another learned potential, offered DFT one further path. The lowest product was also sought by a second search, from new starts.", "clusters": "A value “on a cluster” is the slab's in HSE06-D3(BJ), plus the named method's less HSE06-D3(BJ)'s on H19Ge9N, which is cut from each structure around the reacting atoms, with H on its 12 cut bonds. A gas is its own cluster. Those runs are PySCF's, all-electron and scalar-relativistic (X2C), with density fitting and no counterpoise correction. The functionals are in x2c-TZVPPall with added diffuse functions, and the VV10 and rVV10 terms are evaluated on densities that were converged without them. Whatever the cluster leaves out, such as most of a molecule's binding by dispersion, stays the hybrid's. As a test of the cut, the change from r²SCAN+rVV10 to HSE06-D3(BJ) in the barrier differs by 0.02 eV between cluster and slab, or 1% of that value. In six steps of deposition, ωB97M-V's values on a cluster lay a mean 0.07 eV (6%) from its values on the whole slab in our DFT code, mostly binding more, and 0.19 eV (25%) for one adsorption.", "zero_point_terms": "They are harmonic, from the vibrations of 14 atoms at and around the reacting bonds, with all the others held. DFT's are from central differences of 0.03 Å, which soften the turning of an X–H, so that a free H₂'s or HF's reads up to about 200i cm⁻¹. "}, "known_errors": ["Where 17 saddles from the same search were set against experiments, mostly for small molecules on silicon and metals, r²SCAN+rVV10's energy from the gas was off by 0.38 eV on average (70% of their mean size), and too low in 16. Against seven measured activation energies of eliminations from silanes, halodisilanes and germanes in the gas, r²SCAN+rVV10 with zero-point terms was off by 0.18 eV on average (8%), and missed our mark on the changes between like reactions (0.28 eV off, or about 100% of their mean size). On those molecules ωB97M-V (7%) and CCSD(T) (5%) met our marks. The highest step of one atom's removal didn't predict the measured activation energies of eight whole etches of Si and SiO₂, and missed our mark. Three of those, all by halogens or their atoms, had a stage for which no path to a stable product was found, and the other five were off by 0.8 eV on average (about 80%). These checks, and any counts of repeated searches, are from calculations in our DFT code, another code. The quickest 26 of 28 steps that were searched afresh in both codes had the same sort of outcome, though in one a search found only a part of the path. Their r²SCAN+rVV10 barriers and other energies differed by a mean 0.018 eV (under 2%), and by at most 0.05 eV but for two reaction energies (0.13 and 0.28 eV), whose searches probably found different products. The other 2 weren't compared.", "In a random 44 steps with a whole barrier, a harder search from another seed moved that by a mean 0.04 eV (3%), and lowered no highest saddle by over 0.05 eV, but in two it found only a barrier 0.3 or 0.5 eV (5 or 48%) higher. Of eight with a partial or stray path, it lowered one by 1.05 eV (75% of those barriers' mean). Of 11 with no barrier, it gave a saddle in one. ", "Energies are electronic ones, extrapolated to no smearing, with no zero-point, thermal or entropy terms and no spin–orbit coupling. They hold for this slab and coverage, and the slab's size wasn't varied for this case."], "reacting_bonds": {"mechanism_searched": "The reacting Ge atom gains NH₂, and the Ge atom from which it parts gains H.", "site_and_mechanism": "directly", "bonds_to_form": ["Ge49–N81", "Ge41–H82"], "bonds_to_break": ["N81–H82", "Ge49–Ge41"]}, "outcome": "One saddle was found on the path.", "values": [{"quantity": "barrier", "definition": "The energy of the saddle less that of the path's start.", "eV": {"r²SCAN+rVV10": 1.71, "HSE06-D3(BJ)": 1.81, "rev-vdW-DF2": 1.65, "RPBE": 1.73, "ωB97M-V on a cluster": 1.91}, "agreement": "The slab's 3 methods with dispersion span 0.16 eV, or 9% of r²SCAN+rVV10's value.", "zero_point_term_to_add_eV": {"r²SCAN+rVV10": -0.12}}, {"quantity": "saddle's energy from the gas", "definition": "The energy of the saddle less that of the reactants apart. It's negative where the saddle lies below the gas's level.", "eV": {"r²SCAN+rVV10": 1.44, "HSE06-D3(BJ)": 1.53, "rev-vdW-DF2": 1.4, "RPBE": 1.86, "ωB97M-V on a cluster": 1.62}, "agreement": "The slab's 3 methods with dispersion agree on the sign, and span 0.13 eV, or 9% of r²SCAN+rVV10's value. RPBE, without dispersion, has the same sign as r²SCAN+rVV10.", "zero_point_term_to_add_eV": {"r²SCAN+rVV10": -0.08}}, {"quantity": "reverse barrier", "definition": "The energy of the saddle less that of the path's end.", "eV": {"r²SCAN+rVV10": 0.49, "HSE06-D3(BJ)": 0.51, "rev-vdW-DF2": 0.43, "RPBE": 0.5, "ωB97M-V on a cluster": 0.66}, "agreement": "The slab's 3 methods with dispersion span 0.08 eV, or 16% of r²SCAN+rVV10's value.", "zero_point_term_to_add_eV": {"r²SCAN+rVV10": -0.05}}, {"quantity": "largest rise", "definition": "Each method's own largest rise from one state to a later one, between the reactants and the products, among the states that it calculated. In r²SCAN+rVV10 it's from the path's start to the saddle.", "eV": {"r²SCAN+rVV10": 1.71, "HSE06-D3(BJ)": 1.81, "rev-vdW-DF2": 1.65, "RPBE": 1.86, "ωB97M-V on a cluster": 1.91}, "agreement": "The slab's 3 methods with dispersion span 0.16 eV, or 9% of r²SCAN+rVV10's value.", "zero_point_term_to_add_eV": {"r²SCAN+rVV10": -0.12}}, {"quantity": "adsorption energy", "definition": "The energy of the path's start less that of the reactants apart. It's negative where the gas binds, before it reacts. Only places near the reacting sites were searched.", "eV": {"r²SCAN+rVV10": -0.27, "HSE06-D3(BJ)": -0.28, "rev-vdW-DF2": -0.25, "RPBE": 0.13, "ωB97M-V on a cluster": -0.29}, "agreement": "The slab's 3 methods with dispersion agree on the sign, and span 0.03 eV, or 11% of r²SCAN+rVV10's value. RPBE, without dispersion, has the opposite sign to r²SCAN+rVV10.", "zero_point_term_to_add_eV": {"r²SCAN+rVV10": 0.04}}, {"quantity": "reaction energy", "definition": "The energy of the path's end less that of the reactants apart. It's negative where the step releases energy. The product is the minimum in which this path ends, and may not be the lowest.", "eV": {"r²SCAN+rVV10": 0.95, "HSE06-D3(BJ)": 1.01, "rev-vdW-DF2": 0.97, "RPBE": 1.36, "ωB97M-V on a cluster": 0.97}, "agreement": "The slab's 3 methods with dispersion agree on the sign, and span 0.06 eV, or 6% of r²SCAN+rVV10's value. RPBE, without dispersion, has the same sign as r²SCAN+rVV10.", "zero_point_term_to_add_eV": {"r²SCAN+rVV10": -0.03}}], "rate_constants": {"about": "log₁₀ of rates in s⁻¹ over one saddle at one site, by harmonic transition-state theory. Each takes its method's energies, and r²SCAN+rVV10's quantum vibrations of the atoms that the zero-point terms cover, with those under 50 cm⁻¹ raised to that. The spread is that of the methods with dispersion. It isn't the whole error, since tunnelling, other paths, anharmonic motion and the other atoms' entropy are left out. None is given where a barrier is too low for the theory, or from a molecule that the method binds by under 3kT. They haven't been checked against measurements, and aren't rates of growth or etching.", "tables": [{"of": "From the gas over the saddle. It's for a free site and an ideal gas at 1 Torr, and holds while adsorbed molecules mostly desorb again. None is given where they would mostly fill the site.", "rates": [{"celsius": 25, "log10_per_second": {"r²SCAN+rVV10": -20.5, "HSE06-D3(BJ)": -21.9, "rev-vdW-DF2": -19.8, "RPBE": -27.5, "ωB97M-V on a cluster": -23.6}, "spread_in_decades": 3.8}, {"celsius": 250, "log10_per_second": {"r²SCAN+rVV10": -10.7, "HSE06-D3(BJ)": -11.5, "rev-vdW-DF2": -10.3, "RPBE": -14.7, "ωB97M-V on a cluster": -12.4}, "spread_in_decades": 2.1}, {"celsius": 600, "log10_per_second": {"r²SCAN+rVV10": -5.3, "HSE06-D3(BJ)": -5.8, "rev-vdW-DF2": -5.0, "RPBE": -7.7, "ωB97M-V on a cluster": -6.3}, "spread_in_decades": 1.3}]}, {"of": "From the path's start over the saddle. The molecule can desorb instead, so this doesn't rank gases by how readily they react.", "rates": [{"celsius": 25, "log10_per_second": {"r²SCAN+rVV10": -15.5, "HSE06-D3(BJ)": -17.1, "rev-vdW-DF2": -14.5, "RPBE": null, "ωB97M-V on a cluster": -18.9}, "spread_in_decades": 4.4}, {"celsius": 250, "log10_per_second": {"r²SCAN+rVV10": -4.2, "HSE06-D3(BJ)": -5.1, "rev-vdW-DF2": -3.7, "RPBE": null, "ωB97M-V on a cluster": -6.2}, "spread_in_decades": 2.5}, {"celsius": 600, "log10_per_second": {"r²SCAN+rVV10": 1.8, "HSE06-D3(BJ)": 1.3, "rev-vdW-DF2": null, "RPBE": null, "ωB97M-V on a cluster": 0.6}}]}, {"of": "Backwards from the path's end over the saddle.", "rates": [{"celsius": 25, "log10_per_second": {"r²SCAN+rVV10": 5.1, "HSE06-D3(BJ)": 4.7, "rev-vdW-DF2": 6.0, "RPBE": 4.9, "ωB97M-V on a cluster": 2.3}, "spread_in_decades": 3.7}, {"celsius": 250, "log10_per_second": {"r²SCAN+rVV10": 8.4, "HSE06-D3(BJ)": 8.1, "rev-vdW-DF2": 8.9, "RPBE": 8.2, "ωB97M-V on a cluster": 6.7}, "spread_in_decades": 2.2}, {"celsius": 600, "log10_per_second": {"r²SCAN+rVV10": 10.1, "HSE06-D3(BJ)": 10.0, "rev-vdW-DF2": 10.4, "RPBE": 10.0, "ωB97M-V on a cluster": 9.1}, "spread_in_decades": 1.3}]}]}, "notes": ["A separate search over sites and conformers found no product of this equation alone that lies more than 0.05 eV below this path's."], "states": {"about": "All of these are r²SCAN+rVV10's, unless a key names another method. An atom's number is its place in the cell, and a bonded neighbour is any atom within about 1.3 times the sum of the covalent radii, which at a saddle can be a mere contact. Energies count from the surface before the step, with any arriving gas far away. An imaginary wavenumber is from DFT's curvature along a direction that the optimiser's model gave, so its size is roughly a lower limit. Stiff vibrations are the harmonic ones above 1300 cm⁻¹, of the atoms around the reacting bonds alone. A slab's gap and edges are those of the whole thin slab at its k-points, surface states and underside included, so they aren't the material's own. Those points omit Γ, so they can overstate even the slab's gap, and serve only to compare states. Where a molecule has no bound empty level, its LUMO is a state of its box. The dipole is the whole cell's, and is positive where its positive end is on top. Bader's charges are left out where their basins were doubtful, and on a slab with covalent bonds between like atoms, where their signs can mislead. Hirshfeld's are on another scale, and are usually several times smaller. ", "in_order": [{"state": "the surface before the step", "is": "a minimum", "lengths_Å": {"Ge49–Ge41": 2.45}, "stiff_vibrations_per_cm": [2051, 2074, 2078], "bonded_neighbours_Å": {"Ge41": "Ge36 2.44, Ge49 2.45, Ge56 2.45, Ge33 2.48", "Ge49": "H73 1.54, Ge41 2.45, Ge42 2.45, Ge52 2.50"}, "hirshfeld_charges_e": {"Ge41": 0.0, "Ge49": 0.06}, "gap_eV": {"r²SCAN+rVV10": 1.38, "HSE06-D3(BJ)": 1.75}, "band_edges_from_the_vacuum_eV": {"r²SCAN+rVV10": {"highest_filled": -4.93, "lowest_empty": -3.54}, "HSE06-D3(BJ)": {"highest_filled": -5.11, "lowest_empty": -3.36}}, "dipole_e_Å": -0.02}, {"state": "the arriving gas", "is": "a molecule of NH₃", "lengths_Å": {"N81–H82": 1.01}, "stiff_vibrations_per_cm": [1663, 1665, 3449, 3570, 3574], "bonded_neighbours_Å": {"N81": "H83 1.01, H82 1.01, H84 1.01", "H82": "N81 1.01"}, "hirshfeld_charges_e": {"N81": -0.3, "H82": 0.1}, "homo_lumo_gap_eV": {"r²SCAN+rVV10": 6.21, "HSE06-D3(BJ)": 6.75}}, {"state": "the path's start", "is": "a minimum", "energy_eV": -0.27, "lengths_Å": {"Ge49–N81": 3.61, "Ge41–H82": 4.12, "N81–H82": 1.02, "Ge49–Ge41": 2.44}, "stiff_vibrations_per_cm": [1635, 1650, 2039, 2061, 2071, 3427, 3550, 3555], "bonded_neighbours_Å": {"Ge41": "Ge49 2.44, Ge56 2.44, Ge36 2.45, Ge33 2.48", "Ge49": "H73 1.54, Ge41 2.44, Ge42 2.45, Ge52 2.50", "N81": "H83 1.02, H84 1.02, H82 1.02", "H82": "N81 1.02"}, "hirshfeld_charges_e": {"Ge41": 0.01, "Ge49": 0.06, "N81": -0.27, "H82": 0.09}, "gap_eV": {"r²SCAN+rVV10": 1.38, "HSE06-D3(BJ)": 1.74}, "dipole_e_Å": 0.14}, {"state": "the saddle", "is": "a saddle", "energy_eV": 1.44, "lengths_Å": {"Ge49–N81": 1.91, "Ge41–H82": 1.7, "N81–H82": 1.45, "Ge49–Ge41": 3.61}, "angles_deg": {"H82–N81–Ge49": 91, "Ge41–Ge49–N81": 60, "N81–H82–Ge41": 164, "Ge49–Ge41–H82": 35}, "imaginary_wavenumber_per_cm": 789, "stiff_vibrations_per_cm": [1537, 2025, 2038, 2057, 3447, 3551], "bonded_neighbours_Å": {"Ge41": "H82 1.70, Ge33 2.44, Ge56 2.44, Ge36 2.45", "Ge49": "H73 1.55, N81 1.91, Ge52 2.47, Ge42 2.48", "N81": "H83 1.02, H84 1.02, Ge49 1.91", "H82": "Ge41 1.70"}, "hirshfeld_charges_e": {"Ge41": -0.03, "Ge49": 0.19, "N81": -0.21, "H82": -0.01}, "gap_eV": {"r²SCAN+rVV10": 1.29, "HSE06-D3(BJ)": 1.67}, "dipole_e_Å": 0.27}, {"state": "the path's end", "is": "a minimum", "energy_eV": 0.95, "lengths_Å": {"Ge49–N81": 1.85, "Ge41–H82": 1.54, "N81–H82": 2.48, "Ge49–Ge41": 3.74}, "stiff_vibrations_per_cm": [1545, 2006, 2054, 2062, 2085, 3485, 3577], "bonded_neighbours_Å": {"Ge41": "H82 1.54, Ge36 2.43, Ge33 2.43, Ge56 2.44", "Ge49": "H73 1.55, N81 1.85, Ge52 2.49, Ge42 2.51", "N81": "H83 1.01, H84 1.01, Ge49 1.85", "H82": "Ge41 1.54"}, "hirshfeld_charges_e": {"Ge41": 0.04, "Ge49": 0.2, "N81": -0.3, "H82": -0.07}, "gap_eV": {"r²SCAN+rVV10": 1.42, "HSE06-D3(BJ)": 1.79}, "dipole_e_Å": 0.04}]}, "structures": {"about": "Positions in Å of the reacting groups and the atoms that hold them, with the vacuum along +z. The minima and saddles are r²SCAN+rVV10's. The slab is periodic in its plane, so two bonded atoms may be printed a cell apart.", "the path's start": "Ge33 2.83 5.65 12.75; Ge36 5.64 2.84 12.47; Ge41 4.31 4.16 14.05; Ge42 7.15 6.99 14.01; Ge49 6.19 5.12 15.28; Ge52 7.96 3.36 15.27; Ge56 3.36 2.29 15.29; H73 5.87 5.51 16.74; N81 2.94 5.65 16.77; H82 1.98 5.65 17.11; H83 3.44 4.93 17.28; H84 3.35 6.54 17.05", "the saddle": "Ge33 2.78 5.62 12.67; Ge36 5.65 2.92 12.53; Ge41 4.26 4.25 14.05; Ge42 7.22 6.97 14.11; Ge49 7.12 5.33 15.98; Ge52 8.20 3.20 15.36; Ge56 3.31 2.33 15.21; H73 7.99 5.91 17.12; N81 5.39 5.25 16.78; H82 4.77 4.98 15.50; H83 5.23 4.46 17.40; H84 5.12 6.10 17.26", "the path's end": "Ge33 2.75 5.66 12.63; Ge36 5.68 2.85 12.46; Ge41 4.18 4.14 13.88; Ge42 7.19 6.96 14.17; Ge49 6.97 5.33 16.06; Ge52 8.14 3.25 15.37; Ge56 3.34 2.32 15.26; H73 7.99 5.90 17.08; N81 5.44 5.32 17.11; H82 5.06 5.11 14.67; H83 4.69 4.72 16.79; H84 5.66 5.10 18.07"}, "run_times": ["search for the step's paths with the learned potential PET-MAD and D3(BJ) (84 atoms): 1,183 s on 16 vCPUs (AMD EPYC).", "starts for a second search with the learned potential PET-MAD and D3(BJ) (84 atoms): 157 s on 8 vCPUs (Intel Xeon).", "searches for saddles and their ends with a learned potential, and not DFT (84 atoms): 35 s on one shared H100.", "single points on a second search's paths with the learned potential PET-MAD and D3(BJ) (84 atoms): 21 s on 4 vCPUs (AMD EPYC).", "search for the lowest product with the learned potential PET-MAD and D3(BJ) (84 atoms): 304 s on 16 vCPUs (AMD EPYC).", "first guesses at the step's saddles with the learned potential PET-MAD and D3(BJ) (84 atoms): 327 s on 16 vCPUs (AMD EPYC).", "relaxations with a learned potential, and not DFT (84 atoms): 54 s on one shared H100.", "checks of the proposed structures with the learned potential PET-MAD and D3(BJ) (84 atoms): 21 s on 8 vCPUs (AMD EPYC).", "single points of a molecule or a capped cluster in HSE06-D3(BJ), ωB97M-V, r²SCAN+rVV10, in a triple-zeta basis, in PySCF, 4 runs (25 to 29 atoms): 311 to 515 s each on 16 vCPUs (AMD EPYC, Intel Xeon).", "single points of a molecule or a capped cluster in HSE06-D3(BJ), ωB97M-V, r²SCAN+rVV10, in a triple-zeta basis, in PySCF (4 atoms): 16 s on 8 vCPUs (AMD EPYC)."]}